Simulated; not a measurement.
{"step": "cyclo[CH2CH2CH2CH2CH2CH2]* → cyclo[CH2CH2CH2CH2CH2CH]* + H*", "face": "Mo₅Si₃(110)", "about": "Part of a network of reactions for the thermal atomic layer deposition of Mo5Si3 on itself. The slab was cut from the crystal at rev-vdW-DF2's lattice (a = 9.661, c = 4.905 Å), and is 6.8 Å thick, with its lowest 39% of atoms held and Si outermost. In rev-vdW-DF2 it had the lowest surface energy of 18 endings of 3 low-index faces that aren't polar, each in its smallest cell, at chemical potentials midway between those of the film's equilibria with its two neighbouring solids. In rev-vdW-DF2's tests of this slab with Cl, CO and an adatom, a finer k-mesh than the energies' moved an energy of adsorption by up to 0.01 eV (0.7%), a wider cell (where the site was the same) by 0.010 eV (0.5%), and more held layers by 0.11 eV (5.8%), where the percentages are of those energies' mean size.", "method": "Plane-wave PAW DFT in our DFT code. rev-vdW-DF2 made the structures and vibrations, from starts that learned potentials proposed, and r²SCAN+rVV10, optB88-vdW and RPBE are single points on those structures. optB88-vdW is close kin to rev-vdW-DF2, so their agreement shows little, and RPBE has no dispersion, so it binds large fragments too weakly. A star marks what is adsorbed. Each fragment is alone in its cell on a clean face, where a film that grows is crowded and rough. Energies are electronic, with no zero-point energy unless they say so. The slab is Mo30Si24, with its lowest 21 atoms held, in a cell of 1.01 nm² by 27.5 Å, with a dipole correction. Its k-mesh is 2×2 shifted for structures and 3×3 for energies, which are extrapolated from a Gaussian smearing of 0.2 eV. Each energy had a search for lower electronic states. rev-vdW-DF2's also tested for a magnet, and the other methods have spin only where it found one. Wavenumbers are with the slab held still, so by the reduced mass the stretch of a bond to one of its atoms is too low, by up to about half where that atom is much the lighter. Reactants and products are each at their lowest found, and apart, from runs that aren't among those timed here. Free molecules and solids were relaxed in rev-vdW-DF2 too, in cells and meshes of their own, and each method has one cutoff for them and the slab. Atoms count as bonded within 1.22 times the sum of their covalent radii plus 0.1 Å, and hollows of different stacking aren't told apart.", "search": "The learned potential PET-MAD began 18 scans and 40 guesses with the bonds half made, and refined the lowest, which it also tried at 24 other places. Another learned potential climbed from 32 copies of the lowest tops. DFT tried 3 of the lowest paths, and a lower one may exist. Moves between sites and conformers are taken to be faster than the step. One calculator jumped between all these structures, which is the likely cause of any warning on its trajectory's energy.", "known_errors": ["Against 15 barriers of small molecules on Ru, Rh, Ir and NiAl, derived from measurements (three are those of functionals that match molecular beams, one of them RPBE), the mean absolute error was 0.41 eV (46% of the mean size) in rev-vdW-DF2, 0.50 (55%) in r²SCAN+rVV10, 0.35 (39%) in optB88-vdW and 0.16 (18%) in RPBE. On average rev-vdW-DF2 put the 7 from the gas 0.56 eV (77%) too low, the 5 splittings on the surface 0.29 eV (31%) too low and the 3 recombinations 0.28 eV (22%) too high. In rev-vdW-DF2, 29 differences between them of over 0.2 eV (0.87 on average) were 58% off, and 86% had the right sign. So rev-vdW-DF2 missed our pass mark (0.2 eV and 25%, with differences under 50% off and 85% right in sign). RPBE met it. Trends between faces are barely tested. No measured case had a halogen, a precursor or a large ligand, or was on Mo or a silicide.", "A random 162 steps were searched again on PET-MAD alone, about three times as hard and from another seed. In rev-vdW-DF2 its top was over 0.1 eV lower (about 14% of a typical barrier) in 24, and that much higher in 11. Only 10 of the lower ones were converged saddles that lead to the products, and those were at most 0.5 eV lower.", "As a test of the program alone, VASP made r²SCAN+rVV10 single points on the same structures for 1099 steps of smaller fragments without spin. Its barriers differed from our DFT code's by a mean 0.004 eV (0.6% of their mean size), and by at most 0.03."], "outcome": "In DFT a rough band between a minimum of the reactants and one of the products showed no saddle above both, so the top is the highest minimum on it.", "top_above_the_reactants_eV": {"rev-vdW-DF2": 1.0, "r²SCAN+rVV10": 1.05, "optB88-vdW": 1.08, "RPBE": 1.31, "range": "0.31 eV, 28% of their mean size (0.08 eV without RPBE)"}, "top_above_the_free_molecule_eV": {"rev-vdW-DF2": 0.51, "r²SCAN+rVV10": 0.54, "optB88-vdW": 0.47, "RPBE": 1.58, "range": "1.11 eV, 143% of their mean size (0.07 eV without RPBE)", "signs": "agree"}, "reaction_energy_eV": {"rev-vdW-DF2": -0.17, "r²SCAN+rVV10": -0.24, "optB88-vdW": -0.1, "RPBE": -0.11, "range": "0.14 eV, 90% of their mean size (0.14 eV without RPBE)", "signs": "agree"}, "rates": {"about": "By transition-state theory, at kT/h over the highest in free energy of the top and the two sides, with no tunnelling, diffusion or count of equivalent paths. Where two fragments meet, a constant is per site, and is to be multiplied by both coverages. The adsorbate's atoms vibrate harmonically on a rigid slab, with imaginary modes and those under 50 cm⁻¹ raised to that, which understates the entropy of what is loosely bound.", "°C": [200, 300, 400], "forward": {"rev-vdW-DF2_zero_point_change_to_the_top_eV": -0.11, "rev-vdW-DF2_prefactor_over_the_top_at_300_°C_per_s": "1.4e+12", "log10_rate_constant_per_s": {"rev-vdW-DF2": [2.6, 4.3, 5.5], "r²SCAN+rVV10": [2.0, 3.9, 5.2], "optB88-vdW": [1.7, 3.6, 5.0], "RPBE": [-0.7, 1.6, 3.2], "range": [3.3, 2.7, 2.3], "range_without_RPBE": [0.9, 0.7, 0.5]}}, "backward": {"rev-vdW-DF2_zero_point_change_to_the_top_eV": 0.0, "rev-vdW-DF2_prefactor_over_the_top_at_300_°C_per_s": "2.4e+13", "log10_rate_constant_per_s": {"rev-vdW-DF2": [0.8, 3.1, 4.7], "r²SCAN+rVV10": [-0.4, 2.1, 3.9], "optB88-vdW": [0.8, 3.0, 4.7], "RPBE": [-1.8, 1.0, 2.9], "range": [2.6, 2.1, 1.8], "range_without_RPBE": [1.2, 1.0, 0.8]}}, "from_the_gas": {"about": "Of an ideal gas that is trapped at every collision, and then either leaves or takes this step, on 15 sites a nm².", "collisions_per_site_and_s_at_10_Pa": [8800.0, 8000.0, 7400.0], "log10_chance_per_collision": {"rev-vdW-DF2": [-7.9, -6.9, -6.1], "r²SCAN+rVV10": [-8.2, -7.1, -6.3], "optB88-vdW": [-7.5, -6.5, -5.8], "RPBE": [-19.3, -16.3, -14.1], "range": [11.8, 9.8, 8.3], "range_without_RPBE": [0.7, 0.6, 0.5]}}}, "in_rev-vdW-DF2": {"apart": {"cyclo[CH2CH2CH2CH2CH2CH2]*": "no bond to the slab", "cyclo[CH2CH2CH2CH2CH2CH]*": "C to 1 Si", "H*": "H to 2 Mo"}, "along_the_path": {"before": {"eV_against_the_top_on_the_structures_mesh": -0.81, "parting_C13–H14_Å": 1.12, "bonded": "no bond to the slab"}, "top": {"eV_against_the_top_on_the_structures_mesh": 0.0, "parting_C13–H14_Å": 1.86, "bonded": "C to 1 Mo; H to 2 Mo"}, "after": {"eV_against_the_top_on_the_structures_mesh": 0.0, "parting_C13–H14_Å": 1.86, "bonded": "C to 1 Mo; H to 2 Mo"}}, "at_the_top": {"bonds_to_the_slab_Å": {"C13–Mo(s)": [2.44], "H14–Mo(s)": [1.79, 1.85]}, "own_bonds_Å": {"C1–C4": 1.53, "C4–C7": 1.53, "C7–C10": 1.54, "C10–C13": 1.53, "C1–C16": 1.54, "C13–C16": 1.53}, "bader_charge_e": -0.49, "bader_charges_e": {"C1": 0.04, "C4": 0.05, "C7": 0.04, "C10": 0.04, "C13": -0.19, "C16": 0.04}, "work_function_eV": {"clean": 4.92, "with_it": 4.58}, "d_band_centre_of_the_bonded_atoms_when_clean_eV": -0.32, "largest_move_of_a_slab_atom_Å": 0.32, "wavenumbers_cm-1": "39 49 60 98 140 157 234 294 392 414 452 482 578 771 784 825 842 871 894 962 987 1006 1031 1054 1065 1141 1146 1216 1238 1242 1249 1272 1303 1307 1312 1324 1330 1416 1422 1427 1434 1444 1501 2886 2889 2908 2911 2914 2932 2936 2953 2959 2961 2967", "structure_Å": "C1 0.00 0.00 3.82; H2 -1.00 0.26 4.20; H3 0.69 0.79 4.17; C4 0.46 -1.35 4.36; H5 -0.27 -2.13 4.07; H6 0.48 -1.34 5.47; C7 1.83 -1.73 3.81; H8 2.15 -2.72 4.18; H9 2.58 -1.00 4.17; C10 1.83 -1.74 2.27; H11 1.16 -2.56 1.93; H12 2.84 -1.98 1.90; C13 1.35 -0.40 1.73; H14 0.53 -1.26 0.29; H15 2.07 0.37 2.05; C16 -0.02 0.00 2.28; H17 -0.79 -0.71 1.94; H18 -0.32 0.99 1.91; Mo(s) 1.55 -0.17 -0.70; Mo(s) -0.36 -2.23 -1.01"}}, "notes": ["Another path has a saddle in rev-vdW-DF2, at +0.07 eV from this top.", "In RPBE the reactant lies above the free molecule at this structure, so that method's rates here mean little.", "No barrier was sought between the gas and its adsorbed state."], "run_times": ["a search for a fragment's poses with the learned potential PET-MAD (72 atoms): 452 s on 16 vCPUs (Intel Xeon).", "a search for a step's saddles with the learned potential PET-MAD (72 atoms): 681 s on 16 vCPUs (Intel Xeon).", "rev-vdW-DF2 search for a saddle and its ends in our DFT code, with the learned potential PET-MAD choosing the steps (72 atoms): 2,398 s on 16 vCPUs (Intel Xeon).", "rev-vdW-DF2 relaxation of a slab in our DFT code (54 atoms): 20 s on 16 vCPUs (AMD EPYC).", "rev-vdW-DF2 single point on a slab in our DFT code, with a search for lower electronic states, 3 runs (54 to 72 atoms): 19 to 332 s each on 16 vCPUs (AMD EPYC, Intel Xeon).", "r²SCAN+rVV10 single point on a slab in our DFT code, with a search for lower electronic states, 2 runs (54 to 72 atoms): 106 to 292 s each on 16 vCPUs (Intel Xeon).", "optB88-vdW single point on a slab in our DFT code, with a search for lower electronic states, 2 runs (54 to 72 atoms): 41 to 54 s each on 16 vCPUs (AMD EPYC).", "RPBE single point on a slab in our DFT code, with a search for lower electronic states, 2 runs (54 to 72 atoms): 48 to 168 s each on 16 vCPUs (Intel Xeon).", "searches for saddles and their ends with a learned potential, and not DFT (72 atoms): 25 s on one shared H100.", "rev-vdW-DF2 force constants of an adsorbate by finite differences in our DFT code, 3 runs (72 atoms): 465 to 722 s each on 16 vCPUs (AMD EPYC, Intel Xeon)."]}